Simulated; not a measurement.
{"formula": "Ba3In2O5Se", "space_group": "P4/mmm", "property": "infrared spectrum", "method": {"name": "r²SCAN, from the harmonic vibrations at Γ and the Born charges", "program": "dft", "known_error": "In our tests of r²SCAN on 200 measured infrared and Raman lines of 41 crystals, half of the frequencies were within 1.6% and nine in ten within 7%, soft ones worst, but no intensity was compared with a measurement."}, "notes": ["By symmetry, the optical modes are 3A1g + B1g + 4Eg, seen in Raman spectra alone; 5A2u + 6Eu, seen in infrared spectra alone; and B2u, seen in neither.", "Only a few kinds of bond are examined in naming a mode's motion, so it may also stretch others.", "The lines are at their harmonic, transverse frequencies. Stability away from Γ wasn't calculated. Intensities are areas, averaged over directions and for a mole of the formula as it's written. A relative one has the largest as 100, and is null where symmetry forbids the line. Brackets give the direction of the field that is absorbed. Only the main shares of the kinetic energy are given.", "The remaining notes are on the crystal's structure and ground state.", "The gap of an oxide of Zn, Cd, In or tetravalent Sn in r²SCAN is often half the real one."], "caution": "Some of these results are doubtful; see the notes after them.", "values": {"infrared_active_lines": 11, "strongest_line_cm-1": 241, "its_intensity_km_per_mol": 2013, "total_intensity_km_per_mol": 7152, "highest_polar_longitudinal_frequency_cm-1": 721, "lines": [{"frequency_cm-1": 52, "symmetry": "A2u (∥ c)", "relative_intensity": 19, "raman_active": false, "kinetic_energy": "Se 56%, Ba 36%"}, {"frequency_cm-1": 53, "symmetry": "Eg", "relative_intensity": null, "raman_active": true, "kinetic_energy": "Ba 67%, In 24%"}, {"frequency_cm-1": 55, "symmetry": "Eu (⊥ c)", "relative_intensity": 12, "raman_active": false, "kinetic_energy": "Ba 89%"}, {"frequency_cm-1": 95, "symmetry": "Eu (⊥ c)", "relative_intensity": 0, "raman_active": false, "kinetic_energy": "Se 68%, In 17%"}, {"frequency_cm-1": 110, "symmetry": "A2u (∥ c)", "relative_intensity": 1, "raman_active": false, "kinetic_energy": "In 54%, Ba 36%"}, {"frequency_cm-1": 117, "symmetry": "A1g", "relative_intensity": null, "raman_active": true, "kinetic_energy": "Ba 80%"}, {"frequency_cm-1": 118, "symmetry": "Eu (⊥ c)", "relative_intensity": 29, "raman_active": false, "kinetic_energy": "Ba 49%, O 20%, In 17%"}, {"frequency_cm-1": 125, "symmetry": "Eg", "relative_intensity": null, "raman_active": true, "kinetic_energy": "In 59%, Ba 32%"}, {"frequency_cm-1": 140, "symmetry": "A2u (∥ c)", "relative_intensity": 4, "raman_active": false, "kinetic_energy": "Ba 74%, Se 23%"}, {"frequency_cm-1": 161, "symmetry": "Eu (⊥ c)", "relative_intensity": 7, "raman_active": false, "kinetic_energy": "O 74%, In 20%"}, {"frequency_cm-1": 173, "symmetry": "B2u", "relative_intensity": null, "raman_active": false, "kinetic_energy": "O 100%"}, {"frequency_cm-1": 188, "symmetry": "A1g", "relative_intensity": null, "raman_active": true, "kinetic_energy": "In 80%, Ba 16%"}, {"frequency_cm-1": 188, "symmetry": "B1g", "relative_intensity": null, "raman_active": true, "kinetic_energy": "O 100%"}, {"frequency_cm-1": 241, "symmetry": "Eu (⊥ c)", "relative_intensity": 100, "raman_active": false, "kinetic_energy": "O 87%"}, {"frequency_cm-1": 244, "symmetry": "Eg", "relative_intensity": null, "raman_active": true, "kinetic_energy": "O 89%"}, {"frequency_cm-1": 269, "symmetry": "A2u (∥ c)", "relative_intensity": 62, "raman_active": false, "kinetic_energy": "O 84%"}, {"frequency_cm-1": 383, "symmetry": "A1g", "relative_intensity": null, "raman_active": true, "kinetic_energy": "O 86%"}, {"frequency_cm-1": 557, "symmetry": "Eu (⊥ c)", "relative_intensity": 86, "raman_active": false, "kinetic_energy": "O 94%", "motion": "stretches In–O"}, {"frequency_cm-1": 557, "symmetry": "Eg", "relative_intensity": null, "raman_active": true, "kinetic_energy": "O 94%", "motion": "stretches In–O"}, {"frequency_cm-1": 691, "symmetry": "A2u (∥ c)", "relative_intensity": 34, "raman_active": false, "kinetic_energy": "O 96%", "motion": "stretches In–O"}]}, "structure": {"cell": {"a": 4.224, "c": 11.701}, "sites": [["Ba", "1a", 0, 0, 0], ["Ba", "2g", 0, 0, 0.3453], ["In", "2h", 0.5, 0.5, 0.1772], ["O", "1c", 0.5, 0.5, 0], ["O", "4i", 0, 0.5, 0.2004], ["Se", "1d", 0.5, 0.5, 0.5]], "relaxed_in": "r²SCAN", "starting_structure": "a calculated one, made by putting other elements into a structure from the Materials Project or the Crystallography Open Database and relaxing it with the learned potential PET-OMat"}, "ground_state": {"method": "r²SCAN", "program": "dft", "energy_above_hull_meV_per_atom": 0, "magnetic_order": "none"}, "notes_on_the_results": {"notes": ["The second strongest line, at 557 cm⁻¹, is 86% as strong as the strongest, so a small error could make them change places.", "The Born charges, as means over directions and each element's atoms, are 2.64 for Ba, 3.46 for In, −2.50 for O and −2.35 for Se. A line's dipole needn't follow from the mean Born charges, since their principal values run from −3.54 to −2.01 for O."]}, "run_times": {"this_property": ["r²SCAN DFPT Γ-point phonons, permittivity and Born charges with their ground state (11 atoms, 128 k-points, 432-point k-mesh for the density and further k-points of its own for the field's response): 87 s on 16 vCPUs (AMD EPYC).", "r²SCAN DFPT Γ-point phonons with their ground state (11 atoms, 432 k-points): 61 s on 16 vCPUs (AMD EPYC).", "Together these used 39 vCPU-minutes."]}}